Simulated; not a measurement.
{"formula": "Ho3Cu3Sb4", "space_group": "I-43d", "property": "phonon spectrum", "method": {"name": "harmonic phonons by finite displacements in r²SCAN", "program": "Our DFT code for the forces and phonopy 4.13 for the interpolation, with our own scripts for the force constants and sums", "known_error": "In our tests of r²SCAN on insulators without moments, the highest optical frequency at Γ, without any longitudinal shift, was typically 1.3% from the measured one (91 crystals) and the entropy at 298 K 1.2% (62), with nine in ten within about 6 and 4%, but one soft polar mode was 30% too low."}, "notes": ["The force constants are from frozen waves at 3 distinct wavevectors, on a superlattice that is at least 16 Å across.", "The LO–TO splitting is from Born charges and ε∞ found by perturbation theory in our DFT code with r²SCAN.", "The sums over the modes are given whether or not the crystal survives to each temperature, and leave out anharmonicity and thermal expansion.", "The sums also lack the part of the 4f electrons that are held in the core.", "An instability between the calculated wavevectors could be missed, as could a weak one to a uniform strain.", "The Debye temperature is that of a Debye spectrum with the same mean frequency, and can lie far from the usual one, which rests on the sound waves.", "The dispersion's lines are in the reciprocal axes of the conventional cell, and run from Γ up to the wave that doubles the primitive cell. A point with * is interpolated, which is least sure for the lowest branches, and can make a real mode imaginary. At ζ = 0 the longitudinal modes have their shift for that direction.", "Our tests of these vibrations against measurement had no crystal with a partly filled 4f shell in the core.", "The values leave out spin–orbit coupling.", "The remaining notes are on the crystal's structure and ground state.", "Ho is calculated as trivalent, with its 4f electrons held in the core, so their moment and levels are left out. Its PAW file is pslibrary's, regenerated with an added f projector that was set by agreement with VASP.", "With spin–orbit coupling a gap in r²SCAN is usually too narrow, so it needn't be nearer the real one than the gap without.", "The ground state's values with spin–orbit coupling are our DFT code's without it, plus the changes that VASP finds in r²SCAN, since our DFT code can't add it with our PAW files that hold 4f electrons in the core."], "caution": "The crystal's structure or ground state is in some doubt; see the notes after the results.", "structure": {"cell": {"a": 9.512}, "sites": [["Ho", "12a", 0.375, 0, 0.25], ["Cu", "12b", 0.875, 0, 0.25], ["Sb", "16c", 0.0788, 0.0788, 0.0788]], "relaxed_in": "r²SCAN", "starting_structure": "a calculated one from the Materials Project"}, "values": {"has_imaginary_modes": false, "highest_frequency_cm-1": 212, "optical_frequencies_at_gamma_cm-1": [63, 65, 65, 69, 69, 69, 83, 83, 83, 92, 92, 92, 95, 95, 95, 102, 103, 103, 103, 104, 104, 105, 105, 105, 107, 107, 107, 123, 123, 123, 126, 126, 126, 131, 144, 144, 144, 153, 153, 165, 165, 165, 168, 168, 168, 179, 179, 179, 180, 180, 180, 187, 207, 207, 207, 211, 211], "frequencies_at_zone_boundary_cm-1": {"N": [51, 51, 53, 53, 62, 62, 69, 69, 76, 76, 80, 80, 86, 86, 89, 89, 96, 96, 101, 101, 106, 106, 109, 109, 110, 110, 115, 115, 117, 117, 119, 119, 121, 121, 123, 123, 125, 125, 144, 144, 149, 149, 163, 163, 167, 167, 174, 174, 176, 176, 179, 179, 180, 180, 200, 200, 207, 207, 211, 211], "H": [60, 60, 60, 60, 60, 60, 69, 69, 69, 69, 74, 74, 95, 95, 95, 95, 95, 95, 112, 112, 112, 112, 112, 112, 114, 114, 114, 114, 115, 115, 115, 115, 115, 115, 118, 118, 135, 135, 135, 135, 135, 135, 163, 163, 173, 173, 173, 173, 173, 173, 178, 178, 178, 178, 206, 206, 206, 206, 206, 206]}, "dispersion_cm-1": {"(ζ, 0, 0)": {"ζ = 0": [0, 0, 0, 63, 65, 65, 69, 69, 72, 83, 83, 83, 92, 92, 92, 95, 95, 95, 102, 103, 103, 103, 104, 104, 105, 105, 105, 107, 107, 107, 123, 123, 126, 126, 126, 131, 136, 143, 143, 143, 153, 153, 165, 165, 165, 168, 168, 168, 179, 179, 180, 180, 180, 180, 187, 207, 207, 207, 211, 211], "ζ = 1/2*": [38, 38, 58, 62, 63, 65, 67, 67, 74, 77, 77, 83, 83, 85, 89, 96, 96, 98, 101, 105, 105, 106, 107, 109, 109, 109, 112, 113, 113, 114, 120, 120, 123, 123, 123, 123, 128, 140, 140, 141, 142, 153, 162, 162, 168, 169, 172, 172, 177, 178, 178, 178, 180, 180, 196, 206, 207, 207, 209, 211], "ζ = 1": [60, 60, 60, 60, 60, 60, 69, 69, 69, 69, 74, 74, 95, 95, 95, 95, 95, 95, 112, 112, 112, 112, 112, 112, 114, 114, 114, 114, 115, 115, 115, 115, 115, 115, 118, 118, 135, 135, 135, 135, 135, 135, 163, 163, 173, 173, 173, 173, 173, 173, 178, 178, 178, 178, 206, 206, 206, 206, 206, 206]}, "(ζ, ζ, 0)": {"ζ = 0": [0, 0, 0, 63, 65, 65, 69, 69, 72, 83, 83, 83, 92, 92, 92, 95, 95, 95, 102, 103, 103, 103, 104, 104, 105, 105, 105, 107, 107, 107, 123, 123, 126, 126, 126, 131, 136, 143, 143, 143, 153, 153, 165, 165, 165, 168, 168, 168, 179, 179, 180, 180, 180, 180, 187, 207, 207, 207, 211, 211], "ζ = 1/4*": [29, 29, 49, 60, 63, 64, 68, 69, 70, 78, 81, 84, 86, 87, 92, 94, 94, 96, 100, 102, 104, 105, 107, 108, 108, 108, 108, 110, 110, 112, 121, 122, 124, 125, 125, 126, 132, 138, 143, 145, 150, 152, 163, 163, 166, 168, 172, 172, 178, 178, 178, 179, 181, 181, 192, 205, 207, 207, 211, 211], "ζ = 1/2": [51, 51, 53, 53, 62, 62, 69, 69, 76, 76, 80, 80, 86, 86, 89, 89, 96, 96, 101, 101, 106, 106, 109, 109, 110, 110, 115, 115, 117, 117, 119, 119, 121, 121, 123, 123, 125, 125, 144, 144, 149, 149, 163, 163, 167, 167, 174, 174, 176, 176, 179, 179, 180, 180, 200, 200, 207, 207, 211, 211]}, "(ζ, ζ, ζ)": {"ζ = 0": [0, 0, 0, 63, 65, 65, 69, 69, 72, 83, 83, 83, 92, 92, 92, 95, 95, 95, 102, 103, 103, 103, 104, 104, 105, 105, 105, 107, 107, 107, 123, 123, 126, 126, 126, 131, 136, 143, 143, 143, 153, 153, 165, 165, 165, 168, 168, 168, 179, 179, 180, 180, 180, 180, 187, 207, 207, 207, 211, 211], "ζ = 1/2*": [54, 54, 57, 57, 57, 57, 67, 67, 79, 79, 79, 79, 79, 79, 97, 97, 97, 97, 104, 104, 104, 104, 107, 107, 114, 114, 117, 117, 117, 117, 117, 117, 119, 119, 119, 119, 131, 131, 131, 131, 151, 151, 167, 167, 167, 167, 175, 175, 175, 175, 178, 178, 180, 180, 203, 203, 203, 203, 212, 212], "ζ = 1": [60, 60, 60, 60, 60, 60, 69, 69, 69, 69, 74, 74, 95, 95, 95, 95, 95, 95, 112, 112, 112, 112, 112, 112, 114, 114, 114, 114, 115, 115, 115, 115, 115, 115, 118, 118, 135, 135, 135, 135, 135, 135, 163, 163, 173, 173, 173, 173, 173, 173, 178, 178, 178, 178, 206, 206, 206, 206, 206, 206]}}, "density_of_states": {"bin_width_cm-1": 20, "percent_of_modes": [0, 1, 6, 12, 12, 23, 11, 5, 18, 3, 9]}, "mean_frequency_cm-1": 125, "mean_frequency_by_element_cm-1": {"Ho": 91, "Cu": 158, "Sb": 127}, "debye_temperature_of_the_mean_frequency_K": 240, "widest_gap_cm-1": 8, "branch_groups": [{"branches": 42, "range_cm-1": [0, 154], "kinetic_energy_percent": {"Sb": 45, "Ho": 41, "Cu": 14}}, {"branches": 18, "range_cm-1": [162, 212], "kinetic_energy_percent": {"Cu": 67, "Sb": 28}}], "zero_point_energy_meV_per_atom": 23.3, "vibrational_free_energy_meV_per_atom": {"50 K": 22, "100 K": 17, "200 K": -7, "298 K": -43, "600 K": -198, "1000 K": -462}, "vibrational_entropy_J_per_K_mol_atoms": {"50 K": 5.2, "100 K": 15.5, "200 K": 30.4, "298 K": 39.8, "600 K": 57.0, "1000 K": 69.6}, "isochoric_heat_capacity_J_per_K_mol_atoms": {"50 K": 10.4, "100 K": 18.9, "200 K": 23.2, "298 K": 24.1, "600 K": 24.7, "1000 K": 24.9}, "isochoric_specific_heat_at_298_K_J_per_g_K": 0.206, "mean_on_site_force_constant_N_per_m": {"Ho": 90, "Cu": 100, "Sb": 125}, "rms_displacement_along_one_axis_at_298_K_Å": {"Ho": 0.088, "Cu": 0.087, "Sb": 0.075}, "rms_displacement_along_one_axis_at_0_K_Å": {"Ho": 0.036, "Cu": 0.044, "Sb": 0.035}}, "ground_state": {"method": "r²SCAN", "program": "our DFT code", "energy_above_hull_meV_per_atom": 0, "magnetic_order_without_4f_moments": "none"}, "notes_on_the_results": {"notes": ["The optical frequencies at Γ are without the shift of the longitudinal modes, which takes none above the highest.", "The zone's boundary is listed only where a wave doubles the cell. The softest mode there has 59% of its kinetic energy on Ho, 27% on Sb and 14% on Cu, and moves the atoms mostly across the wavevector. Ho moves furthest.", "The remaining notes are on the crystal's structure and ground state.", "The ground state's band edges weren't searched for again with spin–orbit coupling, so its gap with that may be too wide.", "Without spin–orbit coupling, a narrow gap in r²SCAN of a compound of Sb, Te, Hg or Tl can be too wide as well as too narrow."]}, "run_times": {"this_property": ["Our DFT code, r²SCAN single point (20 atoms, 6×6×6 k-mesh): 53 s on 4 vCPUs (AMD EPYC).", "Our DFT code, r²SCAN single point, 24 runs: from 97 s (20 atoms, 6×6×6 k-mesh) to 5.3 min (40 atoms, 108 k-points) on 16 vCPUs, summing to 86 min.", "Our DFT code, r²SCAN DFPT permittivity and Born charges with their ground state (20 atoms, 5×5×5 k-mesh, 10×10×10 k-mesh for the field's response in a reduced basis): 8.7 min on 16 vCPUs (AMD EPYC).", "phonopy, phonon spectrum and thermal properties from given force constants (20 atoms): 3 s on 4 vCPUs (AMD EPYC).", "phonopy, phonon density of states from given force constants (20 atoms): 2 s on 4 vCPUs (AMD EPYC).", "phonopy, phonon dispersion from given force constants (20 atoms): 2 s on 4 vCPUs (AMD EPYC).", "Together these used 25 vCPU-hours."]}}